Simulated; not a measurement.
{"formula": "GaSb", "space_group": "P6_3mc", "property": "point defect", "of": {"defect": "Zn on Ga's site"}, "method": {"name": "r²SCAN+rVV10 supercell at one k-point, searched from several starting structures in PBEsol, corrected for its size, and set against HSE06's band edges", "program": "VASP 6.6.1, with our DFT code for the band edges and the permittivity, and pydefect 0.10.1 for the correction", "known_error": "Twenty-four acceptors' levels were 0.26 eV from measured ones on average, and mostly too deep; formation energies were 0.5 eV off for Schottky and Frenkel pairs, nearly all in halides, and a like calculation of neutral oxygen vacancies was 0.8 eV off."}, "notes": ["Only the nearest neighbours are listed, so longer bonds may be left out.", "The remaining notes are on the crystal's structure and ground state.", "The ground state's two gaps alone don't show whether spin–orbit coupling has inverted the bands.", "With spin–orbit coupling a gap in r²SCAN+rVV10 is usually too narrow, unless the bands are inverted, so it needn't be nearer the real one than the gap without."], "caution": "Some of these results are doubtful; see the notes after them.", "structure": {"cell": {"a": 4.301, "c": 7.094}, "sites": [["Ga", "2b", "1/3", "2/3", 0], ["Sb", "2b", "1/3", "2/3", 0.3737]], "relaxed_in": "r²SCAN+rVV10", "starting_structure": "a calculated one from the Materials Project"}, "values": {"host_band_gap_eV": 0.74, "stable_charges": [0, -1], "transition_levels": [{"charges": "0/-1", "above_valence_band_eV": 0.02, "below_conduction_band_eV": 0.72, "kind": "shallow acceptor"}], "formation_energy_with_fermi_level_at_valence_band_top_eV": {"0": 0.1, "-1": 0.12}, "formation_energy_with_fermi_level_in_mid_gap_eV": -0.25, "growth_for_these_energies": {"favours_the_defect": "most", "chemical_potentials_from_elements_at_0_K_eV": {"Zn": -0.05, "Ga": -0.33}, "in_equilibrium_with": ["solid ZnSb from the Materials Project"]}}, "measured": ["Measured on GaSb (zincblende, F-43m): defect level above the valence band 0.037 eV (for Zn, acceptor, approximate).", "Measured on GaSb (F-43m): defect level above the valence band 0.024 eV (for Zn, acceptor)."], "ground_state": {"method": "r²SCAN+rVV10", "program": "our DFT code", "energy_above_hull_meV_per_atom": 12, "magnetic_order": "none"}, "notes_on_the_results": {"notes": ["Charges from +1 to −1 were calculated, in a supercell of 48 atoms whose images lie 11.2 Å apart. There, at one mean-value k-point, away from Γ, VASP relaxed eight defect structures with PBEsol, and then, with r²SCAN+rVV10, the best at each charge that the defect held. A relaxation stops, often at its first step in the second functional, once it is predicted to gain under 4 meV more in the first or 8 meV in the second, and that gain is counted. One that runs out of steps may have up to 50 meV left. The size correction (after Kumagai and Oba) uses a static permittivity of 14.8 to 15.3 by axis. Across a direct gap of only 0.45 eV that permittivity may be too large, and so the correction too small.", "Aligned by the mean electrostatic potential, HSE06's valence-band top lies 0.13 eV below r²SCAN+rVV10's, and its conduction-band bottom 0.20 eV above r²SCAN+rVV10's, whose gap is 0.41 eV with the supercell's settings. These values leave out spin–orbit coupling, which narrows the ground state's gap by 0.23 eV. Unless it is said below, a deep level stays put while those edges move, so its depth changes by that edge's shift.", "The level (0/−1) is shallow: no deeper state of its hole was found by a search that began in PBEsol, and a hydrogen-like model with a calculated band mass of 0.36 free-electron masses binds it by roughly 0.022 eV.", "At a charge of −1, it has 4 Sb at 2.60 Å, where Ga had 4 Sb at 2.64 Å.", "With the Fermi level less than 0.61 eV below the conduction-band bottom its energy is below zero, so it would form until it had pushed the Fermi level back.", "The remaining notes are on the crystal's structure and ground state.", "The crystal lies 12 meV per atom above another structure of this formula, one from the Materials Project in space group F-43m.", "In r²SCAN+rVV10, a gap as narrow as this crystal's is often half the real one, or less."]}, "run_times": {"this_property": ["Our DFT code, r²SCAN single point, 2 runs (4 atoms): 6 s (108 k-points) and 9 s (486 k-points) on 4 vCPUs.", "Our DFT code, r²SCAN single point with band energies, 2 runs (4 atoms, 245 k-points): 7 s (bands at 15 k-points) and 12 s (bands at 112 k-points) on 4 vCPUs (Intel Xeon).", "Our DFT code, HSE06 single point with band energies (4 atoms, 196 k-points, bands at 2 k-points): 27 s on 16 vCPUs (AMD EPYC).", "Our DFT code, r²SCAN single point with band energies (4 atoms, 196 k-points, bands at 4 k-points): 6 s on 4 vCPUs (AMD EPYC).", "Our DFT code, r²SCAN DFPT Γ-point phonons, permittivity and Born charges with their ground state (4 atoms, 486 k-points, 1,568-point k-mesh for the density and further k-points of its own for the field's response): 68 s on 16 vCPUs (AMD EPYC).", "pydefect, finite-size charge corrections, 7 runs: 2 to 3 s each on 4 vCPUs (AMD EPYC), summing to 15 s.", "Its runs, timed or not, include those on the perfect crystal, and any on an element, but not those behind its hull of competing phases."]}}